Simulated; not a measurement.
{"formula": "Y2CoIn", "space_group": "P4/mmm", "property": "plasma frequency and Fermi velocity", "method": {"name": "r²SCAN", "program": "The DFT code and BoltzTraP2 26.3.1", "known_error": "In our tests on 28 metals, its plasma frequencies missed the measured ones by 13% in the median and were mostly too high, most of all in the magnets Fe and FeSn, at 1.7 and 2.6 times the measured."}, "notes": ["BoltzTraP2 interpolated the bands from 196 irreducible k-points. The sums over the Fermi surface are at 300 K, without spin–orbit coupling. The plasma frequency is Drude's, unscreened. All electrons are taken to have one mean free path λ, which isn't calculated. Correlations that make electrons heavier are left out.", "These are the figures of the magnetic order that is given, and can change much with that order.", "The remaining notes are on the crystal's structure and ground state.", "r²SCAN puts the magnetic metals Cr, Fe and Co too low in energy beside many of their compounds, so one that has been made can seem unstable, most of all where that element is among its competing phases.", "r²SCAN can give a metal moments that are too large, or that the real one lacks, and can choose the wrong order."], "structure": {"cell": {"a": 3.518, "c": 7.503}, "sites": [["Y", "2g", 0, 0, 0.2182], ["Co", "1c", 0.5, 0.5, 0], ["In", "1d", 0.5, 0.5, 0.5]], "relaxed_in": "r²SCAN", "starting_structure": "a calculated one from the Alexandria database"}, "values": {"plasma_frequency_eV": 3.89, "rms_fermi_velocity_1e5_m_per_s": 5.49, "resistivity_times_mean_free_path_1e-16_ohm_m2": 19.0, "lowest_plasma_frequency_eV": 2.98, "highest_plasma_frequency_eV": 4.27, "resistivity_times_mean_free_path_along_best_axis_1e-16_ohm_m2": 15.6, "resistivity_times_mean_free_path_along_worst_axis_1e-16_ohm_m2": 33.5, "spin_polarisation_of_current_percent": 38}, "ground_state": {"method": "r²SCAN", "program": "dft", "energy_above_hull_meV_per_atom": 25, "magnetic_order": "ferromagnetic"}, "notes_on_the_results": {"notes": ["The plasma frequency is 4.27 eV in the ab plane and 2.98 along c, with a root mean square of 3.89.", "The resistivity times λ is 15.6 × 10⁻¹⁶ Ω m² in the ab plane and 33.5 along c, with a harmonic mean of 19.0.", "The mean plasma frequency is 3.23 eV for the majority spin and 2.17 eV for the minority spin, which add in squares. In these sums the two spins have 0.22 and 0.23 states per eV and atom, with root-mean-square velocities of 6.51 and 4.29 × 10⁵ m/s. With one relaxation time, the current's spin polarisation is 38%, in favour of the majority spin."]}, "run_times": {"this_property": ["r²SCAN single point with band energies, 3 runs (4 atoms, 2,352 k-points, spin-polarised): from 10 s (bands at 90 k-points) to 15 s (bands at 320 k-points) on 16 vCPUs (AMD EPYC), summing to 39 s.", "BoltzTraP2, band interpolation and Boltzmann transport, 2 runs (4 atoms, 8 bands): 10 s (90 irreducible k-points) and 17 s (196 irreducible k-points) on 4 vCPUs (AMD EPYC).", "Together these used 12 vCPU-minutes."]}}